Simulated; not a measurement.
{"formula": "BaYScO4", "space_group": "Pnma", "property": "spin–orbit splittings at the band edges", "method": {"name": "r²SCAN with spin–orbit coupling", "program": "dft", "known_error": "In our tests on 11 semiconductors with no atom heavier than tellurium, r²SCAN's split-off energies were typically 5% under the measured ones (in Carrier and Wei, arXiv:cond-mat/0403409), while its gaps are usually too narrow, and its spin splittings have had only one test against measurement (Sakano et al., arXiv:1205.3005)."}, "notes": ["The bands, and so the gap, were made self-consistent with spin–orbit coupling, with no atom moved.", "The crystal has an inversion, which with time reversal keeps every level twofold, so no band's spins are split.", "Coordinates of k are in the reciprocal axes of the conventional cell.", "The remaining notes are on the crystal's structure and ground state.", "The gap in r²SCAN is typically 20 to 30% too narrow, by our tests."], "values": {"r²SCAN_gap_without_the_coupling_eV": 4.23, "r²SCAN_gap_with_the_coupling_eV": 4.23, "valence_top_at": "near k = (0, 0, 0.33)", "conduction_bottom_at": "near k = (0.33, 0, 0)", "valence_spin_splitting_meV": 0, "valence_spin_splitting_coefficient_α_eV_Å": 0, "conduction_spin_splitting_meV": 0, "conduction_spin_splitting_coefficient_α_eV_Å": 0}, "structure": {"cell": {"a": 13.51, "b": 5.786, "c": 10.472}, "sites": [["Ba", "4c", 0.0897, 0.25, 0.1081], ["Ba", "4c", 0.2874, 0.25, 0.8314], ["Y", "4c", 0.0822, 0.25, 0.4822], ["Y", "4c", 0.3576, 0.25, 0.1869], ["Sc", "4c", 0.0312, 0.25, 0.7811], ["Sc", "4c", 0.3074, 0.25, 0.4758], ["O", "4c", 0.2054, 0.25, 0.3129], ["O", "4c", 0.4079, 0.25, 0.6239], ["O", "8d", 0.0094, 0.0046, 0.6362], ["O", "8d", 0.1142, 0.5008, 0.8665], ["O", "8d", 0.212, 0.0054, 0.554]], "relaxed_in": "r²SCAN", "starting_structure": "a guess, made by putting other elements into another crystal's structure, and relaxing or resizing it with learned potentials"}, "ground_state": {"method": "r²SCAN", "program": "dft", "energy_above_hull_meV_per_atom": 0, "magnetic_order": "none"}, "notes_on_the_results": {"notes": ["Without the coupling, neither edge is a threefold level that lies clear of the other bands, so no split-off energy is given."]}, "run_times": {"this_property": ["r²SCAN+SOC single point with band energies (56 atoms, 16 k-points, with a search for the band edges over many further k-points): 89 s on 16 vCPUs (AMD EPYC)."]}}